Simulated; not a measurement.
{"formula": "Cs2TlGeCl5", "space_group": "Cmc2_1", "property": "orbital make-up of the electronic states", "method": {"name": "r²SCAN+rVV10, with Löwdin's projections of the states", "program": "our DFT code", "known_error": "In our tests on 61 crystals, our DFT code and VASP agreed within 0.05 eV on a centre and 1 point on a share nine times in ten, but another choice of orbitals often changes a share by 10 to 60% of itself, and typically moves a centre by 0.1 eV, or by 0.3 for an early metal's d and 0.7 for a metal's p."}, "notes": ["Our DFT code projects the states on free atoms' orbitals, made orthogonal by Löwdin's method, and our own script averages over energy, so counts and shares are approximate.", "A shell's centre is the mean energy of the middle 80% of its filled states, over all its element's atoms, and its marks are the means around their 10% and 90% points. Its count includes its share of the bonds, so a formally empty shell has one too.", "Energies are from the valence-band top, and states are counted down to −17 eV. A shell may have gaps between its marks, so its centre is a mean and needn't be a level. Weight in a distant band can pull a mark far out, and the centre too.", "The shares of the highest filled and the lowest empty state are means over any states that are degenerate with them. Those within 0.3 eV can differ, since a flatter band nearby can outweigh that state.", "The rest of the states lies in shells that aren't named, such as most elements' outer s, or in no orbital, as between the atoms. Most metals' empty p shells aren't projected on, so their neighbours' counts and shares take in part of that weight.", "The empty d shell of Cs isn't projected on, so the other atoms' shares take in part of that weight.", "These states are calculated without spin–orbit coupling, which would split Cs 5p and Tl 6p.", "The remaining notes are on the crystal's structure and ground state.", "Without spin–orbit coupling, the gap in r²SCAN+rVV10 of a halide of Tl or Pb is typically about 10% too narrow."], "structure": {"cell": {"a": 5.227, "b": 18.144, "c": 12.363}, "sites": [["Cs", "4a", 0, 0.1023, 0], ["Cs", "4a", 0, 0.1455, 0.3627], ["Tl", "4a", 0, 0.2114, 0.6657], ["Ge", "4a", 0, 0.4643, 0.2403], ["Cl", "4a", 0, 0.0297, 0.7274], ["Cl", "4a", 0, 0.2883, 0.0248], ["Cl", "4a", 0, 0.3401, 0.322], ["Cl", "4a", 0, 0.3745, 0.6779], ["Cl", "4a", 0, 0.4846, 0.9136]], "relaxed_in": "r²SCAN+rVV10", "starting_structure": "a calculated one from the Alexandria database"}, "values": {"filled_shells": {"Cs 5p": {"electrons_per_atom": 6.0, "centre_eV": -7.29, "lower_mark_eV": -7.5, "upper_mark_eV": -6.9}, "Tl 6s": {"electrons_per_atom": 1.9, "centre_eV": -3.85, "lower_mark_eV": -4.9, "upper_mark_eV": -0.8}, "Tl 6p": {"electrons_per_atom": 0.8, "centre_eV": null, "lower_mark_eV": null, "upper_mark_eV": -1.5}, "Ge 4s": {"electrons_per_atom": 1.9, "centre_eV": -6.01, "lower_mark_eV": -10.5, "upper_mark_eV": -0.6}, "Ge 4p": {"electrons_per_atom": 1.6, "centre_eV": null, "lower_mark_eV": null, "upper_mark_eV": -1.4}, "Cl 3p": {"electrons_per_atom": 5.5, "centre_eV": -2.38, "lower_mark_eV": -4.5, "upper_mark_eV": -1.3}}, "shares_within_0.3_eV_of_the_valence_band_top_percent": {"Cl 3p": 57, "Ge 4s": 28, "Ge 4p": 9, "Tl 6s": 4, "Tl 6p": 1, "the rest": 2}, "shares_within_0.3_eV_of_the_conduction_band_bottom_percent": {"Ge 4p": 74, "Cl 3p": 7, "Tl 6p": 4, "the rest": 15}, "shares_of_the_highest_filled_state_percent": {"Cl 3p": 57, "Ge 4s": 30, "Ge 4p": 9, "Tl 6s": 2, "Tl 6p": 1, "the rest": 1}, "shares_of_the_lowest_empty_state_percent": {"Ge 4p": 74, "Cl 3p": 5, "Tl 6p": 3, "the rest": 17}}, "ground_state": {"method": "r²SCAN+rVV10", "program": "our DFT code", "energy_above_hull_meV_per_atom": 40, "magnetic_order": "none"}, "notes_on_the_results": {"notes": ["Part of Tl 6p lies far down, among the s bands, which pull its lower mark down to −14.5 eV, and can pull its centre too, which comes out at −4.74 eV, so neither is given as a value.", "Part of Ge 4p lies far down, among the s bands, which pull its lower mark down to −15.2 eV, and can pull its centre too, which comes out at −5.13 eV, so neither is given as a value.", "The highest energy at which Cs 5p holds most of the states is −7.10 eV, with no empty range between that and the next filled states."]}, "run_times": {"this_property": ["Our DFT code, r²SCAN+rVV10 single point with density of states (18 atoms, 75 k-points, 605-point k-mesh for the density of states): 2.6 min on 16 vCPUs (Intel Xeon)."]}}